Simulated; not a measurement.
{"formula": "KNa3Cd4F12", "space_group": "Im-3", "property": "effective masses", "method": {"name": "r²SCAN without spin–orbit coupling or phonons, as the bare bands' conductivity masses, averaged over each edge's carriers at 300 K", "program": "The DFT code and BoltzTraP2 26.3.1", "known_error": "In our tests against HSE06 with spin–orbit coupling, r²SCAN's mean masses were 8% off for the electrons of 12 semiconductors and 13% off for the holes of nine, which were mostly too light."}, "notes": ["The distance to the next band is the least at one k-point, among the states within 0.1 eV of the edge.", "The remaining notes are on the crystal's structure and ground state.", "The gap of a halide in r²SCAN is typically 25 to 35% too narrow, by our tests."], "values": {"electron_mass_mₑ": 0.51, "electron_density_of_states_mass_mₑ": 0.51, "effective_density_of_conduction_states_at_300_K_per_cm3": 9.1e+18, "conduction_bottom_at": "Γ", "distance_to_the_next_conduction_band_eV": 3.78, "hole_mass_mₑ": 1.7, "hole_density_of_states_mass_mₑ": 6.4, "effective_density_of_valence_states_at_300_K_per_cm3": 4e+20, "valence_top_at": "H", "distance_to_the_next_valence_band_eV": 0.0}, "structure": {"cell": {"a": 8.39}, "sites": [["K", "2a", 0, 0, 0], ["Na", "6b", 0, 0.5, 0.5], ["Cd", "8c", 0.25, 0.25, 0.25], ["F", "24g", 0, 0.1821, 0.3042]], "relaxed_in": "r²SCAN", "starting_structure": "a calculated one from the Alexandria database"}, "ground_state": {"method": "r²SCAN", "program": "dft", "energy_above_hull_meV_per_atom": 28, "magnetic_order": "none"}, "notes_on_the_results": {"notes": ["Two bands meet at the valence top, to within 5 meV."]}, "run_times": {"this_property": ["r²SCAN single point with band energies (20 atoms, 32 k-points, bands at 18 k-points): 8 s on 4 vCPUs (AMD EPYC).", "r²SCAN single point with band energies, 5 runs (20 atoms, 32 k-points): from 15 s (bands at 72 k-points) to 47 s (bands at 252 k-points) on 16 vCPUs, summing to 2.2 min.", "BoltzTraP2, band interpolation and Boltzmann transport (20 atoms, 4 bands, 420 irreducible k-points): 9 s on 4 vCPUs (AMD EPYC).", "Together these used 37 vCPU-minutes."]}}